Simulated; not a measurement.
{"formula": "Cr2MnSnN", "space_group": "P4/mmm", "property": "orbital make-up of the electronic states", "method": {"name": "r²SCAN, with Löwdin's projections of the states", "program": "our DFT code", "known_error": "In our tests on 61 crystals, our DFT code and VASP agreed within 0.05 eV on a centre and 1 point on a share nine times in ten, but another choice of orbitals often changes a share by 10 to 60% of itself, and typically moves a centre by 0.1 eV, or by 0.3 for an early metal's d and 0.7 for a metal's p."}, "notes": ["Our DFT code projects the states on free atoms' orbitals, made orthogonal by Löwdin's method, and our own script averages over energy, so counts and shares are approximate.", "A shell's centre is the mean energy of the middle 80% of its filled states, over all its element's atoms, and its marks are the means around their 10% and 90% points. Its count includes its share of the bonds, so a formally empty shell has one too.", "What a shell has below the lowest energy that is counted, as in the 2s bands of N, O and F, is left out, so its count can be short.", "Energies are from the Fermi level, and states are counted down to −12 eV, or −17 for Sn 5s. A shell may have gaps between its marks, so its centre is a mean and needn't be a level. Weight in a distant band can pull a mark far out, and the centre too.", "Densities of states are of both spins, and are converged to about 5%, except beside narrow peaks and in dips. Those at the Fermi level are averaged over about 0.1 eV, so beside a steep edge they take in its tail.", "The rest of the states lies in shells that aren't named, such as most elements' outer s, or in no orbital, as between the atoms. Most metals' empty p shells aren't projected on, so their neighbours' counts and shares take in part of that weight.", "These states are calculated without spin–orbit coupling, which would split Sn 5p.", "The remaining notes are on the crystal's structure and ground state.", "r²SCAN can give a metal moments that are too large, or that the real one lacks, and can choose the wrong order.", "r²SCAN's large moments on Cr made several metals' volumes over 5% too large in our tests.", "r²SCAN puts the magnetic metals Cr, Fe and Co too low in energy beside many of their compounds, so this crystal's energy above the hull may be too high."], "caution": "The crystal's structure or ground state is in some doubt; see the notes after the results.", "values": {"filled_shells": {"Cr 3d": {"electrons_per_atom": 4.9, "centre_eV": -2.35, "lower_mark_eV": -5.4, "upper_mark_eV": -0.7}, "Mn 3d": {"electrons_per_atom": 5.5, "centre_eV": -3.29, "lower_mark_eV": -5.6, "upper_mark_eV": -1.2}, "Sn 5s": {"electrons_per_atom": 1.5, "centre_eV": -8.44, "lower_mark_eV": -9.7, "upper_mark_eV": -3.0}, "Sn 5p": {"electrons_per_atom": 3.2, "centre_eV": -3.55, "lower_mark_eV": -6.2, "upper_mark_eV": -0.8}, "N 2p": {"electrons_per_atom": 4.3, "centre_eV": -5.5, "lower_mark_eV": -7.0, "upper_mark_eV": -2.2}}, "states_at_the_fermi_level_per_eV_per_atom": 0.41, "mean_states_per_eV_per_atom_in_ranges_from_the_fermi_level": {"−1.5 to 0 eV": 0.65, "−0.3 to 0 eV": 0.42, "0 to 0.3 eV": 0.48, "0 to 1.5 eV": 0.6}, "shares_at_the_fermi_level_percent": {"Cr 3d": 49, "Mn 3d": 19, "Sn 5p": 18, "Sn 5s": 4, "N 2p": 3, "the rest": 8}, "states_at_the_fermi_level_per_eV_per_atom_of_its_element": {"Cr 3d": 0.5, "Mn 3d": 0.39, "Sn 5s": 0.077, "Sn 5p": 0.36, "N 2p": 0.053}}, "structure": {"cell": {"a": 4.135, "c": 4.065}, "sites": [["Cr", "2e", 0, 0.5, 0.5], ["Mn", "1a", 0, 0, 0], ["Sn", "1c", 0.5, 0.5, 0], ["N", "1b", 0, 0, 0.5]], "relaxed_in": "r²SCAN", "starting_structure": "a calculated one from the Alexandria database"}, "ground_state": {"method": "r²SCAN", "program": "our DFT code", "energy_above_hull_meV_per_atom": 84, "magnetic_order": "antiferromagnetic"}, "notes_on_the_results": {"notes": ["Within 1.5 eV of the Fermi level the density of states, per eV and atom and averaged over about 0.1 eV, is highest (1.01) at −1.40 eV. It stays above half of that from −2.78 to −1.02 eV, which reaches beyond those 1.5 eV. Within 1.5 eV of the Fermi level it is lowest (0.40) at −0.05 eV.", "The remaining notes are on the crystal's structure and ground state.", "In its magnetic order, a distortion strains the crystal by up to 0.5% and shifts atoms by up to 0.10 Å, which is averaged out in the structure that is given."]}, "run_times": {"this_property": ["Our DFT code, r²SCAN single point with density of states (10 atoms, 405 k-points, 2,048-point k-mesh for the density of states, spin-polarised): 58 s on 16 vCPUs (AMD EPYC)."]}}